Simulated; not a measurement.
{"formula": "YNiB4", "space_group": "Cmmm", "property": "electric field gradients and quadrupole couplings", "method": {"name": "r²SCAN", "program": "our DFT code", "known_error": "In our tests on 74 crystals, 83 quadrupole couplings of various elements lay typically 10% from the measured ones, and within 25% four times in five, though small ones can be far off."}, "notes": ["The gradients are for atoms at rest. Vzz is the tensor's principal value of largest size. A coupling is the size of eQVzz/h, for the isotope's tabulated quadrupole moment Q (Stone, IAEA, INDC(NDS)-0833, 2021). A site's number counts its element's sites in the structure's order.", "The gradient at Ni is less sure than the known error says. In our repeats of gradients over 0.3 × 10²¹ V/m² that passed our other checks, our DFT code's and VASP's sizes differed by over a quarter at 17 of 48 sites of Ni and 12 of 44 of Ir, against 4% of all others."], "caution": "Some of these results are doubtful; see the notes after them.", "values": {"sites": {"Y": {"Vzz_1e21_V_per_m2": 0.07, "asymmetry": 0.34}, "Ni": {"Vzz_1e21_V_per_m2": 2.88, "asymmetry": 0.37, "isotope": "61Ni", "quadrupole_coupling_size_MHz": 11.3, "highest_NQR_line_MHz": 5.77}, "B1": {"Vzz_1e21_V_per_m2": 1.02, "asymmetry": 0.43, "Vzz_axis": "along c", "isotope": "11B", "quadrupole_coupling_size_MHz": 1.0, "highest_NQR_line_MHz": 0.517}, "B2": {"Vzz_1e21_V_per_m2": 1.59, "asymmetry": 0.02, "Vzz_axis": "along c", "isotope": "11B", "quadrupole_coupling_size_MHz": 1.56, "highest_NQR_line_MHz": 0.781}, "B3": {"Vzz_1e21_V_per_m2": 1.14, "asymmetry": 0.61, "Vzz_axis": "along c", "isotope": "11B", "quadrupole_coupling_size_MHz": 1.12, "highest_NQR_line_MHz": 0.594}}}, "structure": {"cell": {"a": 7.27, "b": 9.305, "c": 3.41}, "sites": [["Y", "4i", 0, 0.1996, 0], ["Ni", "4g", 0.3237, 0, 0], ["B", "4h", 0.128, 0, 0.5], ["B", "4j", 0, 0.4085, 0.5], ["B", "8q", 0.2228, 0.3454, 0.5]], "relaxed_in": "r²SCAN", "starting_structure": "a calculated one from the Alexandria database"}, "ground_state": {"method": "r²SCAN", "program": "our DFT code", "energy_above_hull_meV_per_atom": 66, "magnetic_order": "none"}, "notes_on_the_results": {"notes": ["By Löwdin's projections, B1's p orbital along the axis of Vzz holds 0.84 electrons, and the two across it 0.88 each on average; B2's p orbital along the axis of Vzz holds 0.83 electrons, and the two across it 0.90 each on average; B3's p orbital along the axis of Vzz holds 0.84 electrons, and the two across it 0.89 each on average. These counts move charge from anions to cations, so they compare only between sites with like neighbours, and to about 0.03 electron. In our tests an imbalance of under 0.2 electron followed the gradient poorly.", "At Y and Ni, a coarser mesh of k-points may change the gradient by up to a quarter, or by 0.04 × 10²¹ V/m² where it is small.", "The remaining notes are on the crystal's structure and ground state.", "The crystal lies 66 meV per atom above another structure of this formula, one from the Materials Project in space group I4/mmm."]}, "run_times": {"this_property": ["Our DFT code, r²SCAN single point with electric field gradients (12 atoms, 1,620 k-points): 13 s on 16 vCPUs (Intel Xeon).", "Our DFT code, r²SCAN single point with electric field gradients (12 atoms, 784 k-points): 33 s on 4 vCPUs (Intel Xeon).", "Our DFT code, r²SCAN single point (12 atoms, 784 k-points): 45 s on 4 vCPUs (Intel Xeon).", "Together these used 8.7 vCPU-minutes."]}}